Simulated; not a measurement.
{"formula": "BaFe2P2", "space_group": "I4/mmm", "property": "electric field gradients and quadrupole couplings", "method": {"name": "r²SCAN", "program": "dft", "known_error": "In our tests on 74 crystals, none a known magnet or with a U, 83 quadrupole couplings lay typically 10% from the measured ones, but small ones can be far off, and in four salts with nearly degenerate d orbitals Fe's Mössbauer splittings were mostly 1.6 to 3 times too large."}, "notes": ["The gradients are for atoms at rest. Vzz is the tensor's principal value of largest size. A coupling is the size of eQVzz/h, for the isotope's tabulated quadrupole moment Q (Stone, IAEA, INDC(NDS)-0833, 2021).", "The gradients are those of the magnetic state, whose order, uneven filling of the orbitals or slight distortion can give a site a gradient or an asymmetry that the structure's symmetry forbids. Where it makes a site's atoms differ, the largest is given. An NQR line leaves out the hyperfine field of that order, which would split it.", "The remaining notes are on the crystal's structure and ground state.", "In square sheets of Fe in tetrahedra, r²SCAN gives moments that are too large, and often a gap. Real crystals with such sheets are mostly metals, with smaller moments or, as in FeSe and LiFeAs, no magnetic order.", "r²SCAN can give a metal moments that are too large, or that the real one lacks, and can choose the wrong order."], "caution": "Some of these results are doubtful; see the notes after them.", "structure": {"cell": {"a": 3.899, "c": 12.69}, "sites": [["Ba", "2a", 0, 0, 0], ["Fe", "4d", 0, 0.5, 0.25], ["P", "4e", 0, 0, 0.3472]], "relaxed_in": "r²SCAN", "starting_structure": "a measured one from the Crystallography Open Database"}, "values": {"sites": {"Ba": {"Vzz_1e21_V_per_m2": -8.45, "asymmetry": 0.07, "Vzz_axis": "along c", "isotope": "137Ba", "quadrupole_coupling_size_MHz": 48.2, "highest_NQR_line_MHz": 24.1}, "Fe": {"Vzz_1e21_V_per_m2": 2.45, "asymmetry": 0.79}, "P": {"Vzz_1e21_V_per_m2": 0.31, "asymmetry": 0.66}}}, "ground_state": {"method": "r²SCAN", "program": "dft", "energy_above_hull_meV_per_atom": 0, "magnetic_order": "antiferromagnetic"}, "notes_on_the_results": {"notes": ["At Fe and P, a coarser mesh of k-points may change the gradient by up to a quarter, or by 0.04 × 10²¹ V/m² where it is small.", "The remaining notes are on the crystal's structure and ground state.", "Its volume ends 5% larger than in the measured structure from which it began, which is beyond the usual error.", "In its magnetic order, a distortion strains the crystal by up to 1.8%, which is averaged out in the structure that is given."]}, "run_times": {"this_property": ["r²SCAN single point with electric field gradients, 2 runs (10 atoms, spin-polarised): 59 s (1,024 k-points) and 86 s (2,048 k-points) on 16 vCPUs (AMD EPYC)."]}}